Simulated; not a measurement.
{"formula": "MgW2O6", "space_group": "Pmn2_1", "property": "spontaneous polarisation and its reversal", "method": {"name": "r²SCAN+U (U = 3 eV on W), with a search for a non-polar structure from which the Berry phase could be followed, at 0 K", "program": "The DFT code, with our own scripts for that search", "known_error": "The error of these figures isn't known, since our tests against measurement counted no such run."}, "notes": ["Those differ slightly, which adds to the error of any difference between the runs, and can by itself fail a check.", "References were sought only in the crystal's primitive cell. An antipolar order that needs a larger cell wasn't tried, and could lie far lower, even below the crystal.", "The values leave out spin–orbit coupling.", "The remaining notes are on the crystal's structure and ground state.", "The gap in r²SCAN+U may be too narrow, but a U on Mo or W can also open a gap in a crystal that is really a metal.", "The magnetic orders were compared without spin–orbit coupling, which is strong on W, and can change which is lowest.", "r²SCAN+U can choose the wrong magnetic order, or give one to a crystal that really has none.", "A U can give moments to a compound with one d electron that really has none, as it does the metal SrVO₃, and VO₂, whose ions really pair."], "caution": "Some of these results are doubtful; see the notes after them.", "values": {"spontaneous_polarisation_μC_per_cm2": null, "switching_barrier_upper_bound_meV_per_atom": null, "polar_well_depth_upper_bound_meV_per_atom": null, "ideal_switching_field_upper_bound_MV_per_cm": null}, "structure": {"cell": {"a": 7.517, "b": 5.439, "c": 5.093}, "sites": [["Mg", "2a", 0, 0.1779, 0], ["W", "4b", 0.2463, 0.7412, 0.0185], ["O", "2a", 0, 0.2707, 0.387], ["O", "2a", 0, 0.7946, 0.1304], ["O", "4b", 0.1824, 0.4463, 0.8584], ["O", "4b", 0.1914, 0.9839, 0.7499]], "relaxed_in": "r²SCAN+U (U = 3 eV on W)", "starting_structure": "a calculated one from the Alexandria database"}, "ground_state": {"method": "r²SCAN+U", "program": "dft", "energy_above_hull_meV_per_atom": 133, "magnetic_order": "antiferromagnetic"}, "notes_on_the_results": {"notes": ["No polarisation or barrier is given. The reference is a non-polar structure halfway to the reversed crystal, but a point on the way to it came out with no gap, or one under 0.15 eV, which in a magnet may be a failing of the calculation. Each atom is taken straight to a nearby place of its kind in the reversed copy, so routes on which a group turns far, and most on which layers slide, aren't tried.", "Relaxed with its symmetry held, the reference has space group P-1, and came out 34.3 meV per atom above the crystal.", "With its own axes and origin, it has a = 5.156 Å, b = 5.456 Å, c = 8.475 Å, alpha = 86.74°, beta = 89.26° and gamma = 75.25°, with Mg at 1a (0, 0, 0), Mg at 1h (0.5, 0.5, 0.5), W at 2i (0.004, 0.4169, 0.1932), W at 2i (0.4751, 0.9809, 0.6837), O at 2i (0.1334, 0.6279, 0.0581), O at 2i (0.187, 0.8508, 0.7896), O at 2i (0.2531, 0.3784, 0.3587), O at 2i (0.2875, 0.3368, 0.7093), O at 2i (0.2986, 0.0864, 0.1408) and O at 2i (0.3312, 0.8753, 0.4895).", "Another reference, in space group Pnnm, lies 105 meV per atom above the crystal. It gives no polarisation, since it came out with no gap, or one under 0.15 eV, which in a magnet may be a failing of the calculation.", "Another reference, in space group Pmmn, lies 180 meV per atom above the crystal. It gives no polarisation, since it came out with no gap, or one under 0.15 eV, which in a magnet may be a failing of the calculation.", "Another reference, in space group Pmmn, lies 203 meV per atom above the crystal. It gives no polarisation, since its band edges couldn't be found.", "The lowest reference did relax, but we give no depth for the polar well where a calculation on its route failed or is in doubt.", "With a U this crystal's electrons have several states, which weren't searched again in the reference. That could therefore lie lower, so its energy, the well's depth and the field aren't given as values. Where a reference slides back into the crystal, it is relaxed again from a symmetric filling of the orbitals, which can leave it tens of meV per atom too high.", "The remaining notes are on the crystal's structure and ground state.", "Against the structure on which the magnetic orders were first compared, the lowest one's relaxation strains the crystal by up to 1.4% and shifts atoms by up to 0.07 Å."]}, "run_times": {"this_property": ["r²SCAN+U relaxation, 16 runs (18 atoms, spin-polarised): from 12 s (72 k-points, 2 steps) to 12 min (392 k-points, 36 steps) on 16 vCPUs (AMD EPYC), summing to 25 min.", "r²SCAN+U single point, 5 runs (18 atoms, spin-polarised): from 21 s (160 k-points) to 2.5 min (392 k-points) on 16 vCPUs, summing to 4.3 min.", "r²SCAN+U single point (18 atoms, 168 k-points, spin-polarised): 1.8 min on 16 vCPUs (AMD EPYC).", "r²SCAN+U single point with band energies, 4 runs (18 atoms, spin-polarised): from 1.8 min to 2.7 min (both of those: 160 k-points, bands at 162 k-points) on 16 vCPUs (AMD EPYC), summing to 9.1 min.", "r²SCAN+U single point with Berry-phase polarisation, 4 runs (18 atoms, 120 k-points, spin-polarised): 1.9 to 2.4 min each on 16 vCPUs (AMD EPYC), summing to 8.8 min.", "r²SCAN+U single point with Berry-phase polarisation, stopped by an error, 2 runs (18 atoms, 120 k-points, spin-polarised): 1.8 to 2.1 min each on 16 vCPUs (AMD EPYC).", "r²SCAN+U single point with band energies (18 atoms, 160 k-points, bands at 162 k-points, spin-polarised): 55 s on 16 vCPUs (AMD EPYC).", "Together these used 14 vCPU-hours."]}}